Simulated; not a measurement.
{"material": "amorphous SiO₂/largely crystalline HfO₂ with an oxide layer of 75% V and 25% Sr", "family": "dipole layers between amorphous silica and largely crystalline hafnia", "design": {"dopant": "V", "codopant": "Sr", "share": 25}, "added_cations_1e14_per_cm2": {"Sr": 1.81, "V": 5.44}, "method": "Learned potentials made this structure. NEP89 quenched the two films, and PET-MAD relaxed them, and then, with every mass set to 25 u, melted the middle of the stack at 5000 K, held it at 3200 K for 4.5 ps, cooled it to 1400 K in 9 ps and then to 100 K, and relaxed it. r²SCAN at 500 eV (PAW, Γ point, dipole correction) then relaxed it for up to 12 steps, towards 0.12 eV/Å. Atoms tagged 0 stayed where the potentials put them, and those tagged 2 moved as one body. The undoped stacks' and crystalline oxides' values were calculated beforehand in the DFT code, with the same PAW files. A threshold shift is the vacuum step of a blank, which is the same stack with a layer of HfO₂, less this stack's.", "check_against_measurements": "This method missed its check: for six elements, differences between mean shifts were 0.32 V off, where 0.25 was allowed and predicting no change gives 0.44. That supports a large change's direction, and not its size. The other quantities are unchecked. Measured with Sr alone, in other stacks: the most negative of five caps of unknown dose (Kirsch et al., Applied Physics Letters, 2008), whose shifts were 0.25 to 0.6 V in size (Sivasubramani et al., VLSI Symposium 2007). No measured shift was compared for V.", "limits": "There is no silicon channel, gate metal or fixed charge, and the layer was put at the interface by hand. The potentials have no explicit long-range electrostatics. PET-MAD's energies favour large dipoles more than r²SCAN's do, so it probably exaggerates differences between layers. The slab's free faces can set its gap. The melt's height is fixed by an assumed volume for each oxide, which the added thickness mostly repeats.", "note": "This is one small glass. Its step scatters from glass to glass by 0.6 to 1.2 V, depending on the layer, so only the mean of many is a prediction. A state's shares are as the DFT code divides it among the atoms, and another division would give other shares.", "zero_of_the_shifts": "The blank only adds HfO₂ to HfO₂, which should shift nothing, yet its vacuum step lies 0.26 ± 0.05 V from that of the stack with no layer, for an unknown cause. So the zero of these shifts is unsure by about that much, and those from the blank were mostly more negative than the measured ones.", "threshold_shift_of_all_cells_V": {"mean": -0.378, "standard_error": 0.071, "cells": 126, "mean_from_the_stack_with_no_layer": -0.111}, "r2SCAN": {"vacuum_step_hafnia_less_silica_eV": -1.527, "slab_gap_eV": 1.671, "highest_filled_state_shares": {"O": 0.94, "Si": 0.04, "Hf": 0.0, "V": 0.01, "Sr": 0.01}, "lowest_empty_state_shares": {"O": 0.24, "Si": 0.0, "Hf": 0.03, "V": 0.74, "Sr": 0.0}, "threshold_shift_V": 0.237, "largest_force_left_eV_per_angstrom": 0.081, "dopants": {"Sr": {"effective_coordination_number": 5.33, "oxygen_bond_angstrom": 2.507, "share_of_its_oxygens_on_Si": 0.18, "share_of_its_oxygens_on_Hf": 0.36}, "V": {"effective_coordination_number": 4.19, "oxygen_bond_angstrom": 1.754, "share_of_its_oxygens_on_Si": 0.08, "share_of_its_oxygens_on_Hf": 0.64}}, "Si_O_Si_bridges": 46, "oxygens_on_one_Si": 4, "O_O_bonds": 0}, "structure_from_the_learned_potentials": {"cell_angstrom": [10.5, 10.5, 30.0], "elements": "O O O Si O Si Si Si Si O O O Si O O Si O O Si O Si O O Si O Si O Si O Si O O O O O Si O O Si O Si O O O O O O Si O O O O O O O Si O Si Si Si Si O Si O O O O O Si O O O O Hf O Hf Hf O O O O O O O O O Hf Hf O O O Hf O Hf O O O O Hf O Hf O O O Hf O Hf Hf O O O O Hf Hf Hf O Hf Hf O Hf O O O Hf Hf Hf O O O Hf O Hf O O O O O O O O Hf O O O O O O V Sr V O V V V O V Sr O O O O O O O O O O O O", "tags": "1010011110010111110000110000100011111101010100100001000111101011010101002212212212222111212111222221221121112122122111121111221212211121211112221111111111111111111111111", "positions_angstrom": [[2.978, 5.392, 10.213], [8.64, 5.703, 7.66], [2.258, 9.824, 9.277], [5.654, 4.928, 6.851], [6.681, 10.021, 8.96], [5.905, 0.907, 9.239], [0.718, 4.332, 12.083], [2.65, 6.401, 11.462], [1.687, 4.848, 9.358], [6.353, 4.644, 8.297], [8.553, 8.902, 7.542], [1.138, 3.01, 12.86], [1.719, 0.686, 8.641], [9.279, 2.327, 10.881], [7.529, 6.204, 12.073], [10.072, 0.943, 10.605], [4.516, 0.696, 10.078], [0.21, 0.537, 12.084], [2.967, 1.622, 6.072], [2.766, 3.223, 5.761], [8.082, 9.222, 9.04], [2.188, 3.916, 8.13], [8.022, 7.931, 10.001], [1.391, 1.405, 12.841], [8.873, 7.211, 5.513], [7.969, 4.474, 8.507], [9.904, 9.843, 5.501], [2.728, 4.519, 6.715], [9.636, 4.534, 12.37], [0.227, 0.651, 6.042], [0.451, 7.987, 6.883], [4.494, 1.259, 5.579], [7.319, 3.293, 12.263], [9.187, 10.3, 9.823], [8.326, 4.556, 10.039], [2.826, 8.354, 9.47], [0.947, 1.438, 9.836], [6.232, 8.45, 11.826], [8.563, 2.838, 6.119], [2.776, 1.322, 12.019], [8.208, 5.837, 6.09], [6.794, 1.773, 10.275], [2.876, 1.287, 7.666], [5.359, 1.45, 12.458], [8.455, 3.114, 7.733], [5.592, 3.574, 5.985], [1.633, 5.628, 12.468], [9.53, 8.482, 6.329], [0.432, 0.506, 7.658], [6.58, 5.996, 6.042], [1.726, 0.815, 5.38], [1.98, 7.694, 10.717], [4.114, 5.325, 6.976], [0.811, 6.047, 8.669], [7.326, 1.817, 5.704], [7.654, 7.679, 11.592], [4.013, 9.618, 12.203], [4.167, 0.643, 11.684], [4.685, 8.294, 11.564], [1.43, 6.865, 7.417], [6.855, 1.749, 11.908], [1.761, 5.754, 6.266], [8.64, 3.733, 11.374], [0.789, 4.122, 10.464], [8.563, 4.352, 5.434], [4.006, 6.931, 12.202], [5.712, 1.647, 7.818], [4.369, 8.283, 9.961], [5.797, 2.002, 6.247], [7.89, 0.686, 12.519], [2.737, 7.598, 8.047], [9.898, 2.016, 5.738], [8.184, 3.051, 22.806], [9.658, 10.05, 24.191], [6.76, 8.225, 20.894], [9.659, 3.05, 24.191], [1.82, 8.3, 23.088], [4.274, 8.457, 20.151], [0.453, 4.798, 24.559], [2.933, 6.55, 22.803], [8.658, 8.646, 12.515], [5.654, 6.552, 22.609], [8.512, 1.301, 24.62], [3.261, 4.8, 24.617], [8.182, 6.553, 22.807], [3.517, 2.97, 19.123], [5.261, 2.877, 20.446], [2.415, 8.054, 19.023], [0.453, 8.3, 24.562], [1.817, 1.434, 17.434], [5.653, 10.05, 22.61], [5.445, 9.992, 20.556], [1.172, 3.727, 18.752], [10.461, 6.761, 20.491], [0.407, 3.049, 22.603], [5.702, 1.3, 24.566], [2.936, 3.05, 22.803], [8.513, 8.302, 24.62], [4.407, 3.049, 24.193], [4.223, 1.081, 20.374], [7.071, 1.301, 23.095], [3.26, 1.301, 24.616], [6.748, 4.937, 20.952], [1.251, 6.183, 18.866], [7.072, 4.801, 23.093], [2.266, 10.139, 19.252], [5.268, 6.511, 20.516], [0.437, 9.942, 20.449], [0.404, 10.049, 22.604], [4.269, 4.622, 20.681], [0.405, 6.55, 22.604], [8.514, 4.803, 24.619], [0.527, 1.772, 15.945], [7.069, 8.301, 23.096], [1.822, 4.798, 23.088], [1.164, 1.351, 20.901], [8.282, 8.635, 19.416], [0.39, 5.046, 17.237], [0.064, 6.845, 16.346], [4.404, 10.05, 24.194], [1.638, 8.178, 21.004], [4.259, 0.506, 17.726], [1.748, 4.669, 20.957], [8.098, 4.655, 19.411], [1.821, 1.3, 23.087], [9.658, 6.55, 24.191], [8.663, 6.672, 19.413], [5.702, 4.799, 24.564], [7.485, 3.327, 15.423], [4.405, 6.549, 24.194], [5.657, 3.049, 22.609], [7.764, 1.36, 18.889], [8.979, 2.745, 19.775], [5.869, 6.235, 18.568], [3.26, 8.3, 24.615], [9.661, 9.174, 14.927], [0.453, 1.301, 24.559], [6.784, 1.294, 20.882], [5.214, 6.181, 15.905], [9.665, 4.88, 20.754], [0.286, 3.147, 20.485], [2.932, 10.05, 22.804], [8.181, 10.051, 22.807], [5.701, 8.3, 24.568], [9.215, 0.05, 19.52], [7.075, 9.65, 14.473], [9.072, 4.713, 17.662], [2.742, 4.663, 19.433], [6.81, 5.248, 14.066], [9.203, 7.849, 15.984], [9.258, 1.969, 17.241], [4.497, 6.251, 17.373], [8.072, 1.899, 15.946], [3.063, 1.118, 18.613], [9.506, 8.473, 21.06], [8.466, 9.916, 13.699], [5.913, 9.268, 16.661], [6.93, 1.021, 16.879], [3.444, 6.359, 19.58], [0.689, 3.662, 15.832], [8.104, 6.951, 15.189], [6.584, 3.107, 18.94], [3.73, 7.853, 17.383], [9.169, 1.171, 14.793], [8.288, 8.535, 17.335], [0.35, 8.483, 18.925], [3.273, 5.025, 17.499], [6.688, 9.983, 18.966], [1.483, 0.995, 14.391]]}, "structure_after_r2SCAN": {"cell_angstrom": [10.5, 10.5, 30.0], "elements": "O O O Si O Si Si Si Si O O O Si O O Si O O Si O Si O O Si O Si O Si O Si O O O O O Si O O Si O Si O O O O O O Si O O O O O O O Si O Si Si Si Si O Si O O O O O Si O O O O Hf O Hf Hf O O O O O O O O O Hf Hf O O O Hf O Hf O O O O Hf O Hf O O O Hf O Hf Hf O O O O Hf Hf Hf O Hf Hf O Hf O O O Hf Hf Hf O O O Hf O Hf O O O O O O O O Hf O O O O O O V Sr V O V V V O V Sr O O O O O O O O O O O O", "tags": "1010011110010111110000110000100011111101010100100001000111101011010101002212212212222111212111222221221121112122122111121111221212211121211112221111111111111111111111111", "positions_angstrom": [[2.978, 5.393, 10.207], [8.64, 5.703, 7.66], [2.242, 9.821, 9.282], [5.654, 4.928, 6.851], [6.681, 10.021, 8.96], [5.905, 0.902, 9.228], [0.729, 4.298, 12.078], [2.645, 6.392, 11.46], [1.687, 4.846, 9.354], [6.353, 4.644, 8.297], [8.553, 8.902, 7.542], [1.138, 2.959, 12.832], [1.719, 0.686, 8.641], [9.278, 2.31, 10.875], [7.537, 6.153, 12.04], [10.068, 0.933, 10.58], [4.522, 0.67, 10.069], [0.2, 0.496, 12.047], [2.967, 1.622, 6.072], [2.766, 3.223, 5.761], [8.082, 9.222, 9.04], [2.188, 3.916, 8.13], [8.019, 7.906, 9.965], [1.39, 1.353, 12.797], [8.873, 7.211, 5.513], [7.969, 4.474, 8.507], [9.904, 9.843, 5.501], [2.728, 4.519, 6.715], [9.652, 4.506, 12.372], [0.227, 0.651, 6.042], [0.451, 7.987, 6.883], [4.494, 1.259, 5.579], [7.335, 3.26, 12.254], [9.181, 10.293, 9.807], [8.341, 4.542, 10.034], [2.816, 8.351, 9.47], [0.944, 1.446, 9.826], [6.25, 8.399, 11.802], [8.563, 2.838, 6.119], [2.774, 1.284, 11.975], [8.208, 5.837, 6.09], [6.786, 1.782, 10.256], [2.876, 1.287, 7.666], [5.358, 1.459, 12.44], [8.455, 3.114, 7.733], [5.592, 3.574, 5.985], [1.654, 5.59, 12.469], [9.53, 8.482, 6.329], [0.432, 0.506, 7.658], [6.58, 5.996, 6.042], [1.726, 0.815, 5.38], [1.974, 7.686, 10.719], [4.114, 5.325, 6.976], [0.811, 6.047, 8.669], [7.326, 1.817, 5.704], [7.666, 7.624, 11.547], [4.066, 9.609, 12.219], [4.181, 0.631, 11.67], [4.698, 8.278, 11.552], [1.43, 6.865, 7.417], [6.861, 1.725, 11.882], [1.761, 5.754, 6.266], [8.651, 3.72, 11.368], [0.798, 4.113, 10.46], [8.563, 4.352, 5.434], [3.999, 6.929, 12.196], [5.712, 1.647, 7.818], [4.36, 8.285, 9.959], [5.797, 2.002, 6.247], [7.858, 0.616, 12.467], [2.737, 7.598, 8.047], [9.898, 2.016, 5.738], [8.134, 2.852, 22.664], [9.607, 9.851, 24.049], [6.718, 8.034, 20.756], [9.609, 2.851, 24.049], [1.77, 8.101, 22.946], [4.227, 8.26, 20.044], [0.403, 4.599, 24.417], [2.883, 6.351, 22.661], [8.705, 8.586, 12.432], [5.604, 6.353, 22.467], [8.462, 1.102, 24.478], [3.211, 4.601, 24.475], [8.132, 6.354, 22.665], [3.498, 2.796, 18.977], [5.232, 2.704, 20.307], [2.363, 7.865, 18.903], [0.402, 8.102, 24.42], [1.721, 1.251, 17.386], [5.603, 9.851, 22.468], [5.404, 9.79, 20.413], [1.143, 3.553, 18.625], [10.399, 6.561, 20.377], [0.357, 2.85, 22.461], [5.651, 1.101, 24.424], [2.885, 2.851, 22.661], [8.463, 8.103, 24.478], [4.357, 2.85, 24.051], [4.192, 0.89, 20.213], [7.02, 1.102, 22.953], [3.21, 1.102, 24.474], [6.694, 4.727, 20.798], [1.2, 6.004, 18.784], [7.022, 4.602, 22.951], [2.251, 9.936, 19.14], [5.229, 6.318, 20.38], [0.388, 9.758, 20.3], [0.354, 9.85, 22.462], [4.208, 4.433, 20.579], [0.355, 6.352, 22.462], [8.464, 4.604, 24.477], [0.488, 1.624, 15.869], [7.018, 8.103, 22.954], [1.772, 4.6, 22.946], [1.134, 1.167, 20.743], [8.241, 8.44, 19.258], [0.401, 4.903, 17.11], [0.1, 6.713, 16.224], [4.354, 9.851, 24.052], [1.588, 7.978, 20.862], [4.18, 0.338, 17.557], [1.703, 4.475, 20.826], [8.08, 4.459, 19.267], [1.771, 1.102, 22.945], [9.608, 6.352, 24.049], [8.615, 6.482, 19.292], [5.652, 4.6, 24.422], [7.448, 3.164, 15.311], [4.355, 6.35, 24.052], [5.606, 2.85, 22.467], [7.718, 1.168, 18.75], [8.956, 2.549, 19.618], [5.82, 6.035, 18.425], [3.21, 8.101, 24.473], [9.693, 9.063, 14.841], [0.402, 1.102, 24.417], [6.738, 1.1, 20.737], [5.158, 6.015, 15.791], [9.611, 4.677, 20.634], [0.249, 2.962, 20.347], [2.882, 9.852, 22.662], [8.131, 9.852, 22.665], [5.65, 8.101, 24.426], [9.17, -0.143, 19.368], [7.11, 9.539, 14.397], [9.088, 4.564, 17.538], [2.718, 4.463, 19.298], [6.761, 5.129, 13.995], [9.228, 7.697, 15.85], [9.201, 1.816, 17.113], [4.433, 6.069, 17.257], [8.026, 1.727, 15.816], [3.018, 0.923, 18.504], [9.465, 8.29, 20.909], [8.494, 9.836, 13.627], [5.822, 9.13, 16.499], [6.885, 0.848, 16.759], [3.426, 6.165, 19.412], [0.682, 3.499, 15.725], [8.173, 6.786, 15.014], [6.545, 2.92, 18.801], [3.707, 7.677, 17.274], [9.173, 1.038, 14.671], [8.25, 8.342, 17.179], [0.307, 8.321, 18.772], [3.168, 4.859, 17.366], [6.631, 9.782, 18.811], [1.49, 0.892, 14.33]]}, "run_times": ["melt and quench of 2 cells with the learned potential PET-MAD, 64 runs (169 atoms): 2,301 to 7,429 s each on 4 vCPUs (AMD EPYC, Intel Xeon).", "r²SCAN relaxation, 128 runs (169 atoms): 111 to 795 s each on 16 vCPUs (AMD EPYC, Intel Xeon).", "HSE06 single point, 4 runs (169 atoms): 723 to 1,147 s each on 16 vCPUs (AMD EPYC, Intel Xeon)."]}